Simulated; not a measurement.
{"material": "amorphous SiO₂/largely crystalline HfO₂ with an oxide layer of 75% Ce and 25% Sr", "family": "dipole layers between amorphous silica and largely crystalline hafnia", "design": {"dopant": "Sr", "codopant": "Ce", "share": 75}, "added_cations_1e14_per_cm2": {"Ce": 5.44, "Sr": 1.81}, "method": "Learned potentials made this structure. NEP89 quenched the two films, and PET-MAD relaxed them, and then, with every mass set to 25 u, melted the middle of the stack at 5000 K, held it at 3200 K for 4.5 ps, cooled it to 1400 K in 9 ps and then to 100 K, and relaxed it. r²SCAN at 500 eV (PAW, Γ point, dipole correction) then relaxed it for up to 12 steps, towards 0.12 eV/Å. Atoms tagged 0 stayed where the potentials put them, and those tagged 2 moved as one body. The undoped stacks' and crystalline oxides' values were calculated beforehand in the DFT code, with the same PAW files. A threshold shift is the vacuum step of a blank, which is the same stack with a layer of HfO₂, less this stack's.", "check_against_measurements": "This method missed its check: for six elements, differences between mean shifts were 0.32 V off, where 0.25 was allowed and predicting no change gives 0.44. That supports a large change's direction, and not its size. The other quantities are unchecked. No measured shift was compared for Ce. Measured with Sr alone, in other stacks: the most negative of five caps of unknown dose (Kirsch et al., Applied Physics Letters, 2008), whose shifts were 0.25 to 0.6 V in size (Sivasubramani et al., VLSI Symposium 2007).", "limits": "There is no silicon channel, gate metal or fixed charge, and the layer was put at the interface by hand. The potentials have no explicit long-range electrostatics. PET-MAD's energies favour large dipoles more than r²SCAN's do, so it probably exaggerates differences between layers. The slab's free faces can set its gap. The melt's height is fixed by an assumed volume for each oxide, which the added thickness mostly repeats.", "note": "This is one small glass. Its step scatters from glass to glass by 0.6 to 1.2 V, depending on the layer, so only the mean of many is a prediction. A state's shares are as the DFT code divides it among the atoms, and another division would give other shares.", "zero_of_the_shifts": "The blank only adds HfO₂ to HfO₂, which should shift nothing, yet its vacuum step lies 0.26 ± 0.05 V from that of the stack with no layer, for an unknown cause. So the zero of these shifts is unsure by about that much, and those from the blank were mostly more negative than the measured ones.", "threshold_shift_of_all_cells_V": {"mean": -0.599, "standard_error": 0.063, "cells": 122, "mean_from_the_stack_with_no_layer": -0.347}, "r2SCAN": {"vacuum_step_hafnia_less_silica_eV": 0.042, "slab_gap_eV": 1.57, "highest_filled_state_shares": {"O": 0.95, "Si": 0.0, "Hf": 0.05, "Sr": 0.0, "Ce": 0.0}, "lowest_empty_state_shares": {"O": 0.03, "Si": 0.0, "Hf": 0.0, "Sr": 0.0, "Ce": 0.97}, "threshold_shift_V": -1.213, "largest_force_left_eV_per_angstrom": 0.556, "dopants": {"Ce": {"effective_coordination_number": 5.04, "oxygen_bond_angstrom": 2.218, "share_of_its_oxygens_on_Si": 0.25, "share_of_its_oxygens_on_Hf": 0.58}, "Sr": {"effective_coordination_number": 5.69, "oxygen_bond_angstrom": 2.509, "share_of_its_oxygens_on_Si": 0.58, "share_of_its_oxygens_on_Hf": 0.33}}, "Si_O_Si_bridges": 45, "oxygens_on_one_Si": 6, "O_O_bonds": 0}, "structure_from_the_learned_potentials": {"cell_angstrom": [10.5, 10.5, 29.0], "elements": "O O O O O Si Si O O O O O O O Si O O Si O O O Si Si Si Si O O Si O O O Si O Si O O O O O O O Si O O O Si O Si O O Si Si O O Si O Si O O Si Si O O O Si O Si O O Si O Si Hf Hf Hf Hf Hf O O O O Hf O O Hf O Hf Hf Hf O O O O Hf O Hf O O O O O O O O O O O O O O O Hf Hf O Hf O Hf O O O Hf O Hf O O O O Hf O Hf O Hf Hf Hf O O O O O O O O O Hf O O O Sr Ce O O O Ce O Sr O O O Ce O O Ce Ce Ce O O", "tags": "1110111100111110000111101000101100000110110110000100000100101100011000012121212121222121221112221112222122112112122122121111221111112122122122111111111111111111111111", "positions_angstrom": [[6.23, 10.062, 19.915], [2.075, 7.473, 10.227], [2.365, 4.922, 9.941], [6.349, 4.383, 5.658], [6.977, 8.906, 9.279], [2.923, 6.22, 10.844], [0.196, 3.924, 13.933], [4.483, 6.688, 10.588], [3.03, 7.819, 6.01], [0.044, 4.913, 8.388], [10.255, 0.301, 9.83], [3.322, 3.714, 12.45], [0.667, 9.938, 12.093], [6.117, 4.946, 11.429], [2.34, 10.201, 11.996], [4.617, 9.996, 6.178], [5.6, 1.878, 5.664], [1.66, 4.864, 8.445], [2.139, 3.711, 7.412], [2.768, 9.451, 13.339], [7.196, 7.371, 11.315], [6.488, 3.361, 11.358], [2.459, 8.758, 9.328], [7.954, 4.515, 5.922], [6.054, 6.338, 10.627], [3.749, 8.804, 8.359], [10.024, 2.492, 7.344], [2.183, 3.877, 5.791], [6.528, 2.869, 9.808], [4.959, 3.397, 7.737], [4.43, 0.978, 14.898], [9.414, 3.074, 11.464], [3.728, 3.622, 5.361], [8.817, 10.15, 6.058], [9.662, 0.844, 5.326], [1.021, 2.878, 5.196], [1.15, 9.013, 8.357], [5.459, 2.378, 12.129], [6.507, 6.328, 9.074], [2.187, 6.271, 7.849], [10.479, 3.976, 12.263], [3.858, 2.427, 11.681], [5.723, 0.973, 8.137], [9.449, 8.345, 9.741], [2.742, 9.889, 10.46], [6.803, 7.678, 8.209], [1.872, 5.429, 5.383], [10.202, 9.527, 8.841], [5.679, 7.827, 7.04], [5.285, 4.276, 14.764], [5.149, 3.364, 6.11], [10.038, 2.383, 5.716], [9.385, 9.998, 7.559], [8.171, 4.303, 7.537], [5.798, 0.552, 6.555], [4.016, 2.278, 10.017], [9.48, 3.697, 8.286], [8.848, 3.365, 5.176], [9.644, 1.555, 11.997], [4.233, 8.568, 6.845], [8.009, 8.57, 10.521], [9.368, 3.207, 9.844], [7.244, 10.468, 6.175], [8.555, 5.945, 5.405], [9.135, 7.288, 6.125], [9.225, 4.261, 14.559], [5.257, 2.338, 8.934], [8.223, 7.359, 7.484], [0.26, 7.228, 6.302], [1.817, 6.752, 6.338], [8.934, 8.699, 5.323], [9.866, 0.106, 11.387], [0.873, 1.348, 23.388], [5.044, 4.87, 19.692], [3.468, 3.098, 22.303], [10.394, 8.285, 19.661], [8.716, 6.598, 22.28], [3.673, 3.101, 20.104], [2.351, 4.847, 22.007], [8.004, 6.741, 16.534], [7.596, 4.849, 21.995], [2.466, 3.12, 18.3], [4.838, 3.102, 23.776], [7.281, 10.092, 23.813], [6.133, 1.346, 23.399], [8.997, 6.629, 20.177], [3.469, 6.6, 22.3], [7.652, 6.591, 18.563], [8.714, 10.098, 22.279], [2.025, 3.096, 23.824], [1.045, 6.601, 19.822], [1.29, 1.324, 17.91], [3.133, 6.732, 16.121], [6.133, 4.848, 23.396], [10.083, 3.098, 23.755], [0.877, 4.846, 23.39], [6.288, 8.331, 18.001], [8.96, 10.145, 20.108], [6.381, 1.228, 18.01], [4.878, 1.354, 21.818], [4.878, 8.348, 21.816], [7.282, 6.598, 23.811], [2.023, 6.598, 23.817], [3.695, 10.128, 20.113], [7.597, 8.347, 21.992], [10.125, 1.351, 21.798], [6.183, 3.092, 19.892], [9.048, 3.053, 20.142], [10.126, 8.352, 21.8], [9.051, 1.26, 18.076], [3.809, 1.368, 18.164], [6.134, 8.346, 23.395], [9.623, 8.518, 16.236], [7.281, 3.099, 23.813], [0.877, 8.349, 23.387], [3.679, 6.565, 20.078], [3.466, 10.101, 22.299], [4.837, 10.101, 23.771], [9.378, 7.384, 14.562], [2.022, 10.099, 23.82], [2.505, 10.178, 18.356], [1.244, 4.814, 18.008], [5.12, 1.333, 19.716], [0.281, 9.9, 15.32], [10.084, 6.599, 23.754], [4.837, 6.6, 23.776], [1.015, 3.042, 19.792], [5.067, 8.335, 19.72], [3.642, 8.321, 18.235], [2.422, 6.508, 18.217], [7.31, 2.959, 16.158], [10.439, 4.83, 19.671], [8.714, 3.099, 22.28], [10.379, 1.309, 19.616], [2.35, 1.35, 22.005], [10.125, 4.846, 21.802], [1.001, 10.024, 19.748], [2.352, 8.352, 22.006], [4.876, 4.853, 21.817], [0.908, 8.147, 17.735], [10.081, 10.104, 23.753], [7.597, 1.348, 22.002], [8.91, 8.351, 18.286], [7.663, 10.106, 18.392], [6.217, 6.648, 20.023], [9.019, 4.976, 18.273], [1.246, 5.069, 14.356], [9.12, 1.395, 15.432], [7.729, 3.167, 18.294], [7.932, 3.356, 12.046], [3.014, 2.964, 16.123], [8.143, 9.831, 16.348], [5.166, 2.437, 16.086], [0.64, 2.419, 14.409], [1.042, 7.654, 13.55], [2.713, 6.269, 12.426], [8.471, 9.739, 11.572], [5.691, 7.096, 14.796], [7.721, 5.824, 14.805], [2.841, 1.242, 12.197], [2.928, 9.866, 16.364], [2.212, 0.813, 15.024], [4.648, 8.243, 16.068], [3.436, 5.0, 14.278], [3.743, 4.818, 18.146], [6.403, 4.997, 18.121]]}, "structure_after_r2SCAN": {"cell_angstrom": [10.5, 10.5, 29.0], "elements": "O O O O O Si Si O O O O O O O Si O O Si O O O Si Si Si Si O O Si O O O Si O Si O O O O O O O Si O O O Si O Si O O Si Si O O Si O Si O O Si Si O O O Si O Si O O Si O Si Hf Hf Hf Hf Hf O O O O Hf O O Hf O Hf Hf Hf O O O O Hf O Hf O O O O O O O O O O O O O O O Hf Hf O Hf O Hf O O O Hf O Hf O O O O Hf O Hf O Hf Hf Hf O O O O O O O O O Hf O O O Sr Ce O O O Ce O Sr O O O Ce O O Ce Ce Ce O O", "tags": "1110111100111110000111101000101100000110110110000100000100101100011000012121212121222121221112221112222122112112122122121111221111112122122122111111111111111111111111", "positions_angstrom": [[5.806, 10.461, 19.307], [2.193, 7.471, 10.161], [2.335, 4.897, 9.926], [6.349, 4.383, 5.658], [6.985, 8.918, 9.269], [2.858, 6.164, 10.875], [-0.432, 4.415, 13.818], [4.499, 6.425, 10.801], [3.03, 7.819, 6.01], [0.044, 4.913, 8.388], [10.311, 0.32, 9.79], [3.058, 3.763, 12.27], [0.749, 9.912, 12.053], [6.49, 4.945, 11.481], [2.42, 10.169, 11.931], [4.617, 9.996, 6.178], [5.6, 1.878, 5.664], [1.66, 4.864, 8.445], [2.139, 3.711, 7.412], [2.966, 9.194, 13.048], [7.162, 7.444, 11.335], [6.459, 3.303, 11.395], [2.464, 8.782, 9.308], [7.954, 4.515, 5.922], [6.092, 6.301, 10.663], [3.749, 8.804, 8.359], [10.024, 2.492, 7.344], [2.183, 3.877, 5.791], [6.434, 2.887, 9.834], [4.959, 3.397, 7.737], [4.342, 0.673, 14.71], [9.364, 3.042, 11.401], [3.728, 3.622, 5.361], [8.817, 10.15, 6.058], [9.662, 0.844, 5.326], [1.021, 2.878, 5.196], [1.15, 9.013, 8.357], [5.305, 2.486, 12.19], [6.458, 6.355, 9.094], [2.187, 6.271, 7.849], [10.118, 4.242, 12.14], [3.711, 2.472, 11.646], [5.723, 0.973, 8.137], [9.444, 8.371, 9.77], [2.744, 9.968, 10.365], [6.803, 7.678, 8.209], [1.872, 5.429, 5.383], [10.202, 9.527, 8.841], [5.679, 7.827, 7.04], [4.915, 4.698, 14.446], [5.149, 3.364, 6.11], [10.038, 2.383, 5.716], [9.385, 9.998, 7.559], [8.171, 4.303, 7.537], [5.798, 0.552, 6.555], [3.959, 2.234, 9.994], [9.48, 3.697, 8.286], [8.848, 3.365, 5.176], [9.965, 1.622, 11.944], [4.233, 8.568, 6.845], [8.006, 8.645, 10.537], [9.265, 3.165, 9.799], [7.244, 10.468, 6.175], [8.555, 5.945, 5.405], [9.135, 7.288, 6.125], [8.556, 4.885, 14.106], [5.208, 2.325, 8.932], [8.223, 7.359, 7.484], [0.26, 7.228, 6.302], [1.817, 6.752, 6.338], [8.934, 8.699, 5.323], [9.976, 0.134, 11.354], [0.431, 1.705, 22.714], [4.676, 5.219, 18.984], [3.026, 3.456, 21.629], [10.001, 8.655, 19.049], [8.274, 6.956, 21.606], [3.247, 3.469, 19.429], [1.909, 5.204, 21.333], [7.65, 7.21, 15.863], [7.154, 5.206, 21.321], [2.071, 3.473, 17.691], [4.397, 3.46, 23.102], [6.839, 10.45, 23.139], [5.691, 1.704, 22.725], [8.58, 7.017, 19.482], [3.027, 6.957, 21.626], [7.258, 6.967, 17.877], [8.272, 10.455, 21.605], [1.583, 3.453, 23.15], [0.627, 6.947, 19.216], [0.869, 1.625, 17.149], [2.644, 7.173, 15.486], [5.691, 5.205, 22.722], [9.641, 3.455, 23.081], [0.435, 5.203, 22.716], [6.026, 8.694, 17.473], [8.514, 10.49, 19.463], [5.937, 1.569, 17.368], [4.436, 1.712, 21.143], [4.436, 8.706, 21.142], [6.84, 6.956, 23.136], [1.582, 6.956, 23.142], [3.267, 10.44, 19.471], [7.155, 8.705, 21.318], [9.683, 1.709, 21.124], [5.762, 3.452, 19.149], [8.612, 3.415, 19.448], [9.684, 8.709, 21.126], [8.601, 1.579, 17.415], [3.347, 1.66, 17.515], [5.693, 8.703, 22.72], [8.925, 8.956, 15.524], [6.839, 3.457, 23.138], [0.435, 8.706, 22.713], [3.274, 6.941, 19.357], [3.024, 10.459, 21.625], [4.395, 10.459, 23.097], [8.874, 7.945, 13.777], [1.58, 10.456, 23.146], [2.027, 10.404, 17.787], [0.909, 5.21, 17.403], [4.674, 1.691, 19.054], [-0.371, 10.417, 14.749], [9.642, 6.957, 23.08], [4.395, 6.957, 23.102], [0.58, 3.358, 19.082], [4.698, 8.697, 19.06], [3.365, 8.755, 17.499], [2.052, 6.924, 17.633], [6.827, 3.053, 15.42], [10.03, 5.189, 19.002], [8.272, 3.456, 21.606], [9.892, 1.666, 18.962], [1.908, 1.708, 21.331], [9.684, 5.204, 21.128], [0.561, 10.449, 19.185], [1.91, 8.709, 21.332], [4.434, 5.21, 21.143], [0.737, 8.627, 17.304], [9.639, 10.461, 23.079], [7.155, 1.705, 21.327], [8.604, 8.781, 17.58], [7.208, 10.462, 17.797], [5.811, 6.963, 19.357], [8.66, 5.337, 17.569], [0.677, 5.454, 14.273], [8.256, 1.547, 14.321], [7.361, 3.525, 17.564], [7.862, 2.842, 12.033], [2.543, 3.196, 15.487], [7.448, 10.183, 15.623], [4.825, 2.49, 15.462], [-0.225, 2.913, 14.433], [0.886, 7.837, 13.604], [2.379, 6.307, 12.384], [8.49, 9.894, 11.508], [5.356, 7.704, 14.132], [7.113, 6.477, 14.02], [2.796, 1.224, 12.21], [2.162, 10.172, 15.703], [1.326, 1.376, 14.895], [4.065, 8.96, 15.181], [2.978, 5.171, 14.259], [3.388, 5.13, 17.4], [6.065, 5.364, 17.425]]}, "run_times": ["melt and quench of 2 cells with the learned potential PET-MAD, 64 runs (166 atoms): 2,033 to 5,588 s each on 4 vCPUs (AMD EPYC, Intel Xeon).", "r²SCAN relaxation, 128 runs (166 atoms): 487 to 14,001 s each on 16 vCPUs (AMD EPYC, Intel Xeon).", "HSE06 single point, 4 runs (166 atoms): 531 to 1,068 s each on 16 vCPUs (AMD EPYC, Intel Xeon)."]}